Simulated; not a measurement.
{"formula": "Sr3LaFe2Ta2O12", "space_group": "P1", "property": "refractive index and optical absorption", "method": {"name": "r²SCAN+U by independent particles, moved to HSE06's gap, without excitons, local fields, phonons or spin–orbit coupling", "program": "dft", "known_error": "We have no test on magnets, and in our tests on 54 other crystals with direct gaps over 1.2 eV, it missed the refractive index measured below the gap by 3% on average."}, "notes": ["Those differ slightly, which adds to the error of any difference between the runs, and can by itself fail a check.", "In a magnet one shift for all transitions is crude, and those within an ion's own shell, which colour many such crystals, are missing. r²SCAN+U misplaces the f levels of La, so the transitions from or to them are unreliable.", "The onsets share the error of HSE06's gap. In our tests on 44 magnetic insulators of 3d metals, HSE06 missed the measured gap, mostly an edge of absorption, by 0.7 eV on average, and was usually too wide.", "The remaining notes are on the crystal's structure and ground state.", "In our tests on oxides, the gap in r²SCAN with a U missed measured ones by 0.5 eV on average, and was about as often too wide as too narrow.", "r²SCAN+U can choose the wrong magnetic order, or give one to a crystal that really has none."], "caution": "Some of these results are doubtful; see the notes after them.", "structure": {"cell": {"a": 5.643, "b": 5.644, "c": 8.007, "alpha": 90.42, "beta": 89.85, "gamma": 89.47}, "sites": [["Sr", "1a", 0, 0, 0], ["Sr", "1a", 0.0137, 0.9534, 0.4967], ["Sr", "1a", 0.5029, 0.4524, 0.4963], ["La", "1a", 0.5087, 0.5134, 0.0052], ["Fe", "1a", 0.0069, 0.4782, 0.7491], ["Fe", "1a", 0.5054, 0.9779, 0.2493], ["Ta", "1a", 0.0068, 0.4749, 0.2521], ["Ta", "1a", 0.5039, 0.9794, 0.7462], ["O", "1a", 0.076, 0.4711, 0.9992], ["O", "1a", 0.2079, 0.1919, 0.2724], ["O", "1a", 0.2331, 0.2005, 0.72], ["O", "1a", 0.2822, 0.704, 0.7173], ["O", "1a", 0.2841, 0.6767, 0.2755], ["O", "1a", 0.445, 0.9566, 0.9885], ["O", "1a", 0.5705, 0.9868, 0.5091], ["O", "1a", 0.7229, 0.2527, 0.7885], ["O", "1a", 0.7236, 0.2787, 0.207], ["O", "1a", 0.7716, 0.7463, 0.783], ["O", "1a", 0.7949, 0.7516, 0.2151], ["O", "1a", 0.9488, 0.4806, 0.496]], "relaxed_in": "r²SCAN+U (U = 2.5 eV on Fe)", "starting_structure": "a calculated one from the Materials Project"}, "values": {"refractive_index_at_long_wavelengths": 2.2, "electronic_permittivity": 4.84, "refractive_index_at_589_nm": 2.26, "refractive_index_at_589_nm_by_polarisation": {"at 37° from b": 2.23, "at 37° from a": 2.24, "at 9° from c": 2.3}, "birefringence_at_long_wavelengths": 0.129, "birefringence_at_589_nm": 0.071, "abbe_number": null, "onset_of_direct_absorption_at_1_per_μm_eV": 1.16, "onset_above_band_gap_eV": 0.13, "onset_of_direct_absorption_at_10_per_μm_eV": 1.2, "direct_absorption_at_589_nm_per_μm": 0.61, "efficiency_of_an_ideal_solar_cell_0.5_μm_thick_by_direct_absorption_percent": 8.8}, "ground_state": {"method": "r²SCAN+U", "program": "dft", "energy_above_hull_meV_per_atom": 5, "magnetic_order": "antiferromagnetic"}, "notes_on_the_results": {"notes": ["Every transition is moved up by 0.41 eV, which makes the least direct gap 1.07 eV, as in HSE06. The band gap in HSE06 is 1.03 eV, and without phonons nothing is absorbed between the two.", "The transition across r²SCAN+U's least direct gap is forbidden or nearly so: its Kane energy 2|p|²/m is under 0.01 eV. No transition at that point up to 3.0 eV higher has a mean Kane energy of 1 eV.", "Some polarisation reaches 1 per μm at 1.14 eV, and each has done so by 2.57 eV. But they don't all reach it at once until 3.21 eV.", "Up to 8 eV, the mean ε₂, smoothed, has 5 peaks, of which the lowest in energy and the most prominent are 1.6 at 1.2 eV, 1.1 at 3.3 eV, 2.9 at 4.5 eV and 5.6 at 6.4 eV.", "Light of 589 nm lies above the direct gap, so the index there is the real part of a complex one, which we haven't tested and which can change fast with the wavelength. The mean index rises by 0.0777 from 656 to 486 nm, for an Abbe number of 16.2, which doesn't count, since the crystal absorbs at or near those wavelengths.", "Sunlight (AM1.5G) offers 46.7 mA/cm² above the band gap of 1.03 eV, of which a film 500 nm thick on a mirror, with no reflection at its front, absorbs 13.6. With only the radiative loss of a perfect absorber with that gap, a film's efficiency would be 8.8%.", "The remaining notes are on the crystal's structure and ground state.", "The lowest calculated mixture of competing phases rests on the fitted energy of Fe, with which that metal's compounds are usually off by 0.1 eV for each of its atoms, and seldom by over 0.3. Alloys and other metal-rich compounds of Fe are left out in r²SCAN+U, and one of them might lower the mixture."]}, "run_times": {"this_property": ["HSE06 single point with band energies (40 atoms, 18 k-points, bands at 7 k-points, spin-polarised): 3.5 min on 32 vCPUs (AMD EPYC).", "PBEsol+U single point, 2 runs (40 atoms, 8 k-points, spin-polarised): 41 to 76 s each on 4 vCPUs (AMD EPYC).", "PBEsol+U search for the lowest filling of the orbitals (40 atoms, 8 k-points, spin-polarised, light settings): 5.2 min on 4 vCPUs (AMD EPYC).", "HSE06 single point with band energies (40 atoms, 18 k-points, bands at 7 k-points, spin-polarised): 30 min on 32 vCPUs (AMD EPYC).", "r²SCAN+U single point with independent-particle optics, 2 runs (40 atoms, 84 k-points, spin-polarised): 10 min (1 k-point for the optics, 144 empty bands) and 75 min (207 empty bands) on 16 vCPUs (AMD EPYC).", "Together these used 41 vCPU-hours."]}}